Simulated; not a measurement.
{"formula": "BaS", "space_group": "Fm-3m", "property": "point defect", "of": {"defect": "interstitial Li"}, "method": {"name": "r²SCAN+rVV10 supercell at one k-point, searched from several starting structures in PBEsol, corrected for its size, and set against HSE06's band edges", "program": "VASP 6.6.1, with our DFT code for the band edges and the permittivity, and pydefect 0.10.1 for the correction"}, "notes": ["Charges from +1 to −1 were calculated, in a supercell of 54 atoms whose images lie 13.6 Å apart. There, at one mean-value k-point, away from Γ, VASP relaxed four defect structures with PBEsol, and then, with r²SCAN+rVV10, the best at each charge that the defect held. A relaxation stops, often at its first step in the second functional, once it is predicted to gain under 4 meV more in the first or 8 meV in the second, and that gain is counted. One that runs out of steps may have up to 50 meV left. The size correction (after Kumagai and Oba) uses a static permittivity of 12.7.", "Only its likeliest places were calculated, so a lower one may have been missed. Only the nearest neighbours are listed, so longer bonds may be left out. HSE06 often makes so wide a gap too narrow, by a few tenths of an eV or, in the widest, by over 2 eV, so levels may lie further from one edge or both than is given, and one just inside the true gap may be missed. The edges' error also passes into the formation energies of charged states, and of those with a shallow or localised carrier.", "The remaining notes are on the crystal's structure and ground state.", "The gap in r²SCAN+rVV10 is typically 20 to 30% too narrow, by our tests."], "values": {"host_band_gap_eV": 3.12, "stable_charges": [1, 0], "transition_levels": [{"charges": "+1/0", "above_valence_band_eV": 3.08, "below_conduction_band_eV": 0.04, "kind": "shallow donor"}], "formation_energy_with_fermi_level_at_valence_band_top_eV": {"+1": -2.24, "0": 0.84}, "formation_energy_with_fermi_level_in_mid_gap_eV": -0.68, "growth_for_these_energies": {"favours_the_defect": "most", "chemical_potentials_from_elements_at_0_K_eV": {"Li": 0.0}, "in_equilibrium_with": ["elemental Li"]}}, "structure": {"cell": {"a": 6.392}, "sites": [["Ba", "4a", 0, 0, 0], ["S", "4b", 0.5, 0.5, 0.5]], "relaxed_in": "r²SCAN+rVV10", "starting_structure": "a measured one from the Crystallography Open Database"}, "ground_state": {"method": "r²SCAN+rVV10", "program": "our DFT code", "energy_above_hull_meV_per_atom": 0, "magnetic_order": "none"}, "notes_on_the_results": {"notes": ["Aligned by the mean electrostatic potential, HSE06's valence-band top lies 0.40 eV below r²SCAN+rVV10's, and its conduction-band bottom 0.31 eV above r²SCAN+rVV10's, whose gap is 2.41 eV with the supercell's settings. Unless it is said below, a deep level stays put while those edges move, so its depth changes by that edge's shift.", "The level (+1/0) is shallow: no deeper state of its electron was found by a search that began in PBEsol, and a hydrogen-like model with a calculated band mass of 0.42 free-electron masses binds it by roughly 0.035 eV.", "At a charge of +1, it has 4 S at 2.55 Å and 4 Ba at 3.00 Å.", "With the Fermi level less than 2.24 eV above the valence-band top its energy is below zero, so it would form until it had pushed the Fermi level back."], "on_the_method": {"known_error": "This sort of defect wasn't checked systematically, but donors' levels deeper than 0.1 eV were 0.4 eV from measured ones on average, and anion vacancies' 0.6 eV; formation energies were 0.5 eV off for Schottky and Frenkel pairs, nearly all in halides, and a like calculation of neutral oxygen vacancies was 0.8 eV off."}}, "run_times": {"this_property": ["Our DFT code, r²SCAN single point, 2 runs (2 atoms): 4 s (5×5×5 k-mesh) and 4 s (8×8×8 k-mesh) on 4 vCPUs (AMD EPYC).", "Our DFT code, r²SCAN single point with band energies, 3 runs (2 atoms, 5×5×5 k-mesh): from 3 s (bands at 6 k-points) to 5 s (bands at 47 k-points) on 4 vCPUs (AMD EPYC), summing to 12 s.", "Our DFT code, HSE06 single point with band energies (2 atoms, 5×5×5 k-mesh, bands at 2 k-points): 10 s on 16 vCPUs (Intel Xeon).", "Our DFT code, r²SCAN single point with band energies (2 atoms, 7×7×7 k-mesh, bands at 4 k-points): 4 s on 4 vCPUs (Intel Xeon).", "Our DFT code, r²SCAN DFPT Γ-point phonons, permittivity and Born charges with their ground state (2 atoms, 6×6×6 k-mesh, further k-points of its own for the field's response): 11 s on 4 vCPUs (Intel Xeon).", "pydefect, finite-size charge corrections, 4 runs: 2 s each on 4 vCPUs (AMD EPYC), summing to 8 s.", "Its runs, timed or not, include those on the perfect crystal, and any on an element, but not those behind its hull of competing phases."]}}